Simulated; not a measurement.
{"material": "amorphous SiO₂/largely crystalline HfO₂ with an oxide layer of 75% Y and 25% Ta", "family": "dipole layers between amorphous silica and largely crystalline hafnia", "design": {"dopant": "Y", "codopant": "Ta", "share": 25}, "added_cations_1e14_per_cm2": {"Ta": 1.81, "Y": 5.44}, "method": "Learned potentials made this structure. NEP89 quenched the two films, and PET-MAD relaxed them, and then, with every mass set to 25 u, melted the middle of the stack at 5000 K, held it at 3200 K for 4.5 ps, cooled it to 1400 K in 9 ps and then to 100 K, and relaxed it. r²SCAN at 500 eV (PAW, Γ point, dipole correction) then relaxed it for up to 12 steps, towards 0.12 eV/Å. Atoms tagged 0 stayed where the potentials put them, and those tagged 2 moved as one body. The undoped stacks' and crystalline oxides' values were calculated beforehand in the DFT code, with the same PAW files. A threshold shift is the vacuum step of a blank, which is the same stack with a layer of HfO₂, less this stack's.", "check_against_measurements": "This method missed its check: for six elements, differences between mean shifts were 0.32 V off, where 0.25 was allowed and predicting no change gives 0.44. That supports a large change's direction, and not its size. The other quantities are unchecked. Measured with Y alone, in other stacks: −0.14 V for 0.1 nm of its oxide, and −0.22 V for 0.7 nm (Zheng et al., IEEE Transactions on Electron Devices, 2022).", "limits": "There is no silicon channel, gate metal or fixed charge, and the layer was put at the interface by hand. The potentials have no explicit long-range electrostatics. PET-MAD's energies favour large dipoles more than r²SCAN's do, so it probably exaggerates differences between layers. The slab's free faces can set its gap. The melt's height is fixed by an assumed volume for each oxide, which the added thickness mostly repeats.", "note": "This is one small glass. Its step scatters from glass to glass by 0.6 to 1.2 V, depending on the layer, so only the mean of many is a prediction. A state's shares are as the DFT code divides it among the atoms, and another division would give other shares.", "zero_of_the_shifts": "The blank only adds HfO₂ to HfO₂, which should shift nothing, yet its vacuum step lies 0.26 ± 0.05 V from that of the stack with no layer, for an unknown cause. So the zero of these shifts is unsure by about that much, and those from the blank were mostly more negative than the measured ones. This layer's mean shift is negative from the blank and positive from the stack with no layer, so the calculation doesn't show which way it moves a threshold.", "threshold_shift_of_all_cells_V": {"mean": -0.205, "standard_error": 0.072, "cells": 128, "mean_from_the_stack_with_no_layer": 0.06}, "r2SCAN": {"vacuum_step_hafnia_less_silica_eV": -0.955, "slab_gap_eV": 3.88, "highest_filled_state_shares": {"O": 0.95, "Si": 0.0, "Hf": 0.03, "Ta": 0.01, "Y": 0.01}, "lowest_empty_state_shares": {"O": 0.41, "Si": 0.01, "Hf": 0.13, "Ta": 0.41, "Y": 0.04}, "threshold_shift_V": 0.181, "largest_force_left_eV_per_angstrom": 0.116, "dopants": {"Ta": {"effective_coordination_number": 4.47, "oxygen_bond_angstrom": 1.903, "share_of_its_oxygens_on_Si": 0.2, "share_of_its_oxygens_on_Hf": 0.6}, "Y": {"effective_coordination_number": 5.21, "oxygen_bond_angstrom": 2.28, "share_of_its_oxygens_on_Si": 0.52, "share_of_its_oxygens_on_Hf": 0.43}}, "Si_O_Si_bridges": 43, "oxygens_on_one_Si": 10, "O_O_bonds": 0}, "structure_from_the_learned_potentials": {"cell_angstrom": [10.5, 10.5, 29.0], "elements": "O O O O O O Si O O O O Si O Si O O O O O O Si Si O O O Si O O Si Si O O Si O O O Si Si O O O Si O Si O Si O O O O O Si Si Si O O Si Si O Si O Si O Si O O O Si O O O Si O O O Hf O O O Hf Hf Hf O O O Hf Hf O O O O O O O O O O O Hf O O Hf O Hf O Hf O O Hf Hf O O Hf O O Hf Hf Hf O O O O O Hf Hf Hf O O O O O O Hf O O O Hf Hf O O Hf Hf O O O Ta Y Y O O Ta Y O O Y Y O O O O O O O O Y O", "tags": "1000110101101101010001000110101111010011010010111001100011011011001000101211222212112122121222211111122121122121211221122221211112122112111222121111111111111111111111", "positions_angstrom": [[10.237, 6.248, 13.085], [0.661, 9.747, 8.021], [6.392, 0.08, 5.756], [7.056, 6.276, 7.646], [7.577, 4.231, 12.122], [6.569, 4.543, 9.584], [3.548, 4.322, 8.268], [9.846, 8.749, 13.007], [1.014, 5.761, 5.398], [2.793, 10.283, 12.35], [4.723, 7.474, 13.758], [2.032, 4.522, 5.697], [4.149, 8.243, 11.348], [7.79, 9.259, 9.313], [0.21, 8.219, 5.903], [8.932, 2.418, 9.408], [8.786, 9.761, 6.746], [3.502, 5.208, 9.637], [6.623, 9.384, 8.171], [3.448, 2.837, 8.915], [7.683, 5.137, 8.577], [7.371, 0.109, 11.859], [4.848, 4.446, 7.299], [6.923, 8.059, 5.821], [3.56, 4.6, 5.045], [9.793, 6.848, 9.229], [6.039, 6.307, 11.557], [0.083, 6.417, 7.81], [1.549, 10.263, 9.259], [8.781, 2.547, 7.771], [8.747, 8.032, 8.922], [1.765, 7.828, 12.512], [2.918, 0.497, 13.804], [3.044, 2.101, 13.493], [0.452, 0.403, 5.643], [2.278, 3.689, 11.557], [10.4, 6.648, 6.2], [6.131, 1.59, 6.324], [1.852, 9.05, 10.259], [7.526, 10.288, 13.442], [1.228, 3.154, 5.248], [3.544, 4.582, 11.157], [7.602, 1.926, 6.883], [0.953, 1.858, 6.209], [0.043, 7.24, 10.618], [5.069, 4.354, 5.692], [8.834, 5.623, 9.629], [7.239, 9.326, 10.835], [4.979, 3.9, 11.474], [2.431, 1.623, 6.819], [10.278, 2.245, 7.263], [1.837, 3.123, 13.05], [9.52, 1.084, 10.108], [3.51, 1.493, 8.011], [5.62, 2.829, 5.372], [5.017, 1.381, 7.477], [4.747, 7.003, 12.192], [6.392, 4.7, 11.204], [8.871, 6.285, 5.713], [2.684, 8.878, 11.614], [0.637, 0.898, 10.018], [7.275, 6.494, 6.054], [7.649, 1.231, 20.336], [0.114, 7.566, 12.226], [2.263, 4.556, 7.309], [8.531, 4.134, 7.639], [8.792, 0.006, 9.183], [10.399, 9.663, 6.576], [6.222, 5.468, 5.3], [3.064, 0.186, 8.82], [1.524, 0.234, 14.589], [7.186, 9.444, 6.635], [8.107, 2.418, 14.475], [4.084, 10.114, 23.942], [6.264, 0.664, 16.107], [8.676, 3.281, 16.268], [9.321, 2.467, 21.941], [7.581, 7.674, 23.897], [7.586, 10.116, 23.945], [5.832, 3.715, 23.525], [7.757, 5.304, 18.567], [7.583, 1.056, 22.42], [2.054, 6.326, 17.766], [7.719, 3.871, 19.902], [4.082, 2.421, 23.892], [1.797, 8.254, 17.187], [4.087, 6.301, 22.419], [9.334, 10.437, 22.131], [7.059, 6.926, 15.202], [4.081, 4.864, 23.95], [10.359, 1.967, 15.708], [2.327, 2.461, 21.94], [0.587, 4.86, 23.955], [9.329, 7.715, 21.939], [5.836, 10.438, 22.128], [5.755, 0.028, 18.568], [2.961, 9.862, 18.142], [9.577, 4.053, 18.077], [2.104, 2.448, 19.828], [8.025, 9.056, 18.904], [0.357, 6.323, 20.352], [5.836, 8.966, 23.517], [5.83, 2.464, 21.937], [2.54, 9.529, 20.055], [7.582, 4.865, 23.954], [9.154, 2.548, 19.664], [7.638, 6.823, 20.182], [0.577, 2.418, 23.895], [9.331, 3.715, 23.529], [7.716, 10.331, 17.256], [5.835, 5.185, 22.135], [0.938, 8.602, 19.287], [7.584, 6.304, 22.425], [9.434, 6.596, 18.2], [3.805, 1.035, 20.309], [2.337, 8.963, 23.518], [0.588, 6.298, 22.422], [4.469, 10.336, 16.704], [5.897, 8.552, 17.095], [2.343, 7.71, 21.933], [7.576, 2.422, 23.898], [4.091, 7.671, 23.89], [9.335, 5.188, 22.142], [9.503, 7.86, 19.754], [4.083, 1.052, 22.417], [0.724, 5.157, 18.838], [0.91, 7.468, 15.543], [3.552, 8.451, 16.062], [0.881, 0.85, 20.34], [0.592, 7.669, 23.889], [8.529, 1.596, 17.815], [2.335, 5.183, 22.132], [9.334, 8.967, 23.522], [1.787, 4.371, 14.071], [4.308, 5.787, 15.845], [0.585, 10.11, 23.948], [6.061, 8.152, 19.27], [5.74, 1.668, 19.736], [5.002, 3.031, 18.65], [2.332, 10.435, 22.129], [0.583, 1.05, 22.422], [2.333, 3.714, 23.525], [4.206, 8.413, 19.953], [5.836, 7.713, 21.933], [0.403, 3.537, 20.172], [1.291, 1.073, 16.547], [2.364, 6.355, 14.348], [9.371, 4.138, 13.254], [0.357, 2.469, 12.927], [0.601, 9.929, 17.003], [5.342, 7.323, 15.617], [9.654, 0.47, 13.999], [8.914, 0.832, 11.606], [1.248, 2.179, 18.052], [9.266, 7.38, 14.993], [4.225, 4.869, 17.903], [7.088, 4.257, 17.028], [8.754, 9.537, 15.779], [9.262, 4.904, 15.27], [3.54, 5.864, 12.216], [4.322, 0.061, 14.492], [3.197, 1.362, 16.424], [2.608, 4.332, 19.241], [5.804, 6.296, 18.484], [6.111, 1.446, 13.988], [6.192, 1.164, 11.821]]}, "structure_after_r2SCAN": {"cell_angstrom": [10.5, 10.5, 29.0], "elements": "O O O O O O Si O O O O Si O Si O O O O O O Si Si O O O Si O O Si Si O O Si O O O Si Si O O O Si O Si O Si O O O O O Si Si Si O O Si Si O Si O Si O Si O O O Si O O O Si O O O Hf O O O Hf Hf Hf O O O Hf Hf O O O O O O O O O O O Hf O O Hf O Hf O Hf O O Hf Hf O O Hf O O Hf Hf Hf O O O O O Hf Hf Hf O O O O O O Hf O O O Hf Hf O O Hf Hf O O O Ta Y Y O O Ta Y O O Y Y O O O O O O O O Y O", "tags": "1000110101101101010001000110101111010011010010111001100011011011001000101211222212112122121222211111122121122121211221122221211112122112111222121111111111111111111111", "positions_angstrom": [[10.319, 6.054, 12.99], [0.661, 9.747, 8.021], [6.392, 0.08, 5.756], [7.056, 6.276, 7.646], [7.613, 4.008, 12.036], [6.581, 4.458, 9.531], [3.548, 4.322, 8.268], [9.892, 8.572, 12.943], [1.014, 5.761, 5.398], [2.896, 10.098, 12.21], [4.83, 7.373, 13.666], [2.032, 4.522, 5.697], [4.185, 8.014, 11.213], [7.808, 9.216, 9.282], [0.21, 8.219, 5.903], [8.969, 2.389, 9.407], [8.786, 9.761, 6.746], [3.515, 5.178, 9.653], [6.623, 9.384, 8.171], [3.448, 2.837, 8.915], [7.683, 5.137, 8.577], [7.37, -0.036, 11.817], [4.848, 4.446, 7.299], [6.923, 8.059, 5.821], [3.56, 4.6, 5.045], [9.798, 6.824, 9.208], [6.102, 6.125, 11.545], [0.083, 6.417, 7.81], [1.568, 10.213, 9.258], [8.781, 2.547, 7.771], [8.785, 8.021, 8.858], [1.83, 7.664, 12.426], [2.976, 0.278, 13.678], [3.084, 1.887, 13.39], [0.452, 0.403, 5.643], [2.31, 3.546, 11.498], [10.4, 6.648, 6.2], [6.131, 1.59, 6.324], [1.903, 8.926, 10.153], [7.527, 10.097, 13.378], [1.228, 3.154, 5.248], [3.577, 4.444, 11.129], [7.602, 1.926, 6.883], [0.953, 1.858, 6.209], [0.092, 7.169, 10.564], [5.069, 4.354, 5.692], [8.808, 5.635, 9.634], [7.274, 9.181, 10.803], [5.004, 3.735, 11.4], [2.431, 1.623, 6.819], [10.278, 2.245, 7.263], [1.876, 2.917, 12.968], [9.522, 1.034, 10.107], [3.51, 1.493, 8.011], [5.62, 2.829, 5.372], [5.017, 1.381, 7.477], [4.802, 6.84, 12.134], [6.42, 4.527, 11.156], [8.871, 6.285, 5.713], [2.742, 8.688, 11.495], [0.638, 0.807, 10.051], [7.275, 6.494, 6.054], [7.731, 0.902, 20.146], [0.182, 7.402, 12.174], [2.263, 4.556, 7.309], [8.531, 4.134, 7.639], [8.768, -0.01, 9.165], [10.399, 9.663, 6.576], [6.222, 5.468, 5.3], [3.064, 0.186, 8.82], [1.59, -0.026, 14.454], [7.186, 9.444, 6.635], [8.167, 2.181, 14.341], [4.156, 9.772, 23.745], [6.306, 0.413, 16.004], [8.747, 3.002, 16.12], [9.393, 2.126, 21.744], [7.653, 7.332, 23.7], [7.658, 9.775, 23.748], [5.904, 3.373, 23.328], [7.815, 4.99, 18.396], [7.655, 0.715, 22.223], [2.095, 6.005, 17.533], [7.775, 3.549, 19.722], [4.154, 2.079, 23.695], [1.837, 7.97, 17.059], [4.159, 5.96, 22.222], [9.406, 10.096, 21.934], [7.122, 6.602, 15.074], [4.153, 4.523, 23.753], [10.42, 1.695, 15.566], [2.399, 2.119, 21.742], [0.659, 4.519, 23.758], [9.401, 7.373, 21.742], [5.908, 10.096, 21.93], [5.814, -0.294, 18.429], [2.994, 9.6, 17.994], [9.621, 3.761, 17.93], [2.194, 2.137, 19.636], [8.074, 8.734, 18.75], [0.414, 5.993, 20.144], [5.908, 8.624, 23.32], [5.902, 2.123, 21.74], [2.573, 9.224, 19.888], [7.654, 4.524, 23.757], [9.229, 2.238, 19.491], [7.696, 6.477, 20.0], [0.649, 2.077, 23.698], [9.403, 3.374, 23.332], [7.756, 10.043, 17.131], [5.907, 4.844, 21.938], [0.993, 8.27, 19.105], [7.656, 5.963, 22.228], [9.472, 6.3, 17.992], [3.887, 0.733, 20.126], [2.409, 8.621, 23.32], [0.66, 5.957, 22.225], [4.513, 10.045, 16.573], [5.977, 8.287, 16.928], [2.415, 7.368, 21.736], [7.648, 2.081, 23.7], [4.163, 7.33, 23.693], [9.407, 4.847, 21.945], [9.551, 7.524, 19.564], [4.155, 0.71, 22.22], [0.804, 4.823, 18.645], [0.933, 7.26, 15.416], [3.601, 8.143, 15.966], [0.983, 0.509, 20.14], [0.664, 7.328, 23.692], [8.582, 1.304, 17.652], [2.407, 4.841, 21.935], [9.406, 8.626, 23.325], [1.823, 4.13, 14.032], [4.368, 5.486, 15.632], [0.657, 9.768, 23.751], [6.114, 7.84, 19.11], [5.817, 1.368, 19.565], [5.07, 2.706, 18.456], [2.404, 10.093, 21.932], [0.655, 0.709, 22.225], [2.405, 3.373, 23.328], [4.258, 8.108, 19.757], [5.908, 7.372, 21.736], [0.498, 3.22, 20.002], [1.348, 0.787, 16.403], [2.402, 6.12, 14.292], [9.426, 3.913, 13.135], [0.407, 2.259, 12.802], [0.635, 9.662, 16.862], [5.421, 7.032, 15.494], [9.671, 0.228, 13.906], [8.895, 0.726, 11.585], [1.255, 1.921, 17.891], [9.306, 7.139, 14.89], [4.302, 4.534, 17.674], [7.132, 3.951, 16.858], [8.788, 9.265, 15.651], [9.346, 4.633, 15.15], [3.608, 5.685, 12.236], [4.362, -0.178, 14.385], [3.255, 1.096, 16.315], [2.694, 4.015, 19.032], [5.852, 6.006, 18.26], [6.133, 1.265, 13.94], [6.169, 0.99, 11.778]]}, "run_times": ["melt and quench of 2 cells with the learned potential PET-MAD, 64 runs (166 atoms): 3,038 to 5,411 s each on 4 vCPUs (AMD EPYC).", "r²SCAN relaxation, 128 runs (166 atoms): 117 to 782 s each on 16 vCPUs (AMD EPYC, Intel Xeon).", "HSE06 single point, 4 runs (166 atoms): 373 to 841 s each on 16 vCPUs (AMD EPYC, Intel Xeon)."]}